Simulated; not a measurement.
{"formula": "CeAu2Al2", "space_group": "P4/nmm", "property": "orbital make-up of the electronic states", "method": {"name": "r²SCAN, with Löwdin's projections of the states", "program": "our DFT code", "known_error": "In our tests on 61 crystals, our DFT code and VASP agreed within 0.05 eV on a centre and 1 point on a share nine times in ten, but another choice of orbitals often changes a share by 10 to 60% of itself, and typically moves a centre by 0.1 eV, or by 0.3 for an early metal's d and 0.7 for a metal's p."}, "notes": ["Our DFT code projects the states on free atoms' orbitals, made orthogonal by Löwdin's method, and our own script averages over energy, so counts and shares are approximate.", "A shell's centre is the mean energy of the middle 80% of its filled states, over all its element's atoms, and its marks are the means around their 10% and 90% points. Its count includes its share of the bonds, so a formally empty shell has one too.", "Energies are from the Fermi level, and states are counted down to −12 eV, or −17 for Ce 5d and Al 3p. A shell may have gaps between its marks, so its centre is a mean and needn't be a level. Weight in a distant band can pull a mark far out, and the centre too.", "Densities of states are of both spins, and are converged to about 5%, except beside narrow peaks and in dips. Those at the Fermi level are averaged over about 0.1 eV, so beside a steep edge they take in its tail.", "The rest of the states lies in shells that aren't named, such as most elements' outer s, or in no orbital, as between the atoms. Most metals' empty p shells aren't projected on, so their neighbours' counts and shares take in part of that weight.", "The d shell of Ce is wide enough to take in part of the neighbours' states, so its weight in the filled states and at the Fermi level can be too high.", "These states are calculated without spin–orbit coupling, which would split Au 5d and Ce 4f.", "The remaining notes are on the crystal's structure and ground state.", "r²SCAN leaves the 4f electron of trivalent Ce at the Fermi level, which can make an insulator a metal. A partly filled 4f shell has several states in r²SCAN, and a calculation can end in one that is up to 0.1 eV per atom above the lowest.", "r²SCAN can give a metal moments that are too large, or that the real one lacks, and can choose the wrong order."], "values": {"filled_shells": {"Ce 5d": {"electrons_per_atom": 2.2, "centre_eV": -2.28, "lower_mark_eV": -6.6, "upper_mark_eV": -0.3}, "Ce 4f": {"electrons_per_atom": 1.1, "centre_eV": -0.45, "lower_mark_eV": -1.4, "upper_mark_eV": -0.2}, "Au 5d": {"electrons_per_atom": 9.5, "centre_eV": -5.43, "lower_mark_eV": -6.5, "upper_mark_eV": -4.1}, "Al 3p": {"electrons_per_atom": 2.3, "centre_eV": -3.03, "lower_mark_eV": -6.9, "upper_mark_eV": -0.4}}, "states_at_the_fermi_level_per_eV_per_atom": 0.55, "mean_states_per_eV_per_atom_in_ranges_from_the_fermi_level": {"−1.5 to 0 eV": 0.66, "−0.3 to 0 eV": 0.64, "0 to 0.3 eV": 0.54, "0 to 1.5 eV": 1.52}, "shares_at_the_fermi_level_percent": {"Ce 5d": 31, "Al 3p": 31, "Ce 4f": 20, "Au 5d": 7, "the rest": 11}, "states_at_the_fermi_level_per_eV_per_atom_of_its_element": {"Ce 5d": 0.86, "Ce 4f": 0.55, "Au 5d": 0.097, "Al 3p": 0.43}}, "structure": {"origin_choice": 2, "cell": {"a": 4.429, "c": 10.401}, "sites": [["Ce", "2c", 0.25, 0.25, 0.2502], ["Au", "2a", 0.75, 0.25, 0], ["Au", "2c", 0.25, 0.25, 0.6295], ["Al", "2b", 0.75, 0.25, 0.5], ["Al", "2c", 0.25, 0.25, 0.8708]], "relaxed_in": "r²SCAN", "starting_structure": "a calculated one from the Materials Project"}, "ground_state": {"method": "r²SCAN", "program": "our DFT code", "energy_above_hull_meV_per_atom": 0, "magnetic_order": "antiferromagnetic"}, "notes_on_the_results": {"notes": ["Within 1.5 eV of the Fermi level the density of states, per eV and atom and averaged over about 0.1 eV, is highest (5.01) at +1.45 eV. Within 1.5 eV of the Fermi level it is lowest (0.36) at −1.45 eV."]}, "run_times": {"this_property": ["Our DFT code, r²SCAN single point with density of states (20 atoms, 144 k-points, 847-point k-mesh for the density of states, spin-polarised): 2.0 min on 16 vCPUs (AMD EPYC)."]}}